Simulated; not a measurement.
{"formula": "Cs2SO3", "space_group": "P-3m1", "property": "band gap", "method": {"name": "HSE06, without phonons or spin–orbit coupling, but for the values that name the coupling", "program": "dft", "known_error": "In our tests on crystals other than halides to which it gave 4 to 6 eV, HSE06 missed 14 measured band gaps by 0.4 eV on average, nearly always too narrow, and 28 edges of absorption by as much, either way."}, "notes": ["HSE06's band edges were sought on its k-mesh, at points where the ground state's bands lie at or near their edges, and where its own levels pointed to a narrower gap. So a place that symmetry doesn't fix is usually taken from those bands, and is only rough.", "Coordinates of k are in the reciprocal axes of the conventional cell."], "values": {"band_gap_eV": 5.58, "gap_type": "indirect", "valence_top_at": "L", "conduction_bottom_at": "near k = (0.28, 0, 0.34)", "least_direct_gap_eV": 5.65, "least_direct_gap_at": "near k = (0.31, 0, 0.4)", "band_gap_with_spin_orbit_eV": 5.57}, "structure": {"cell": {"a": 6.452, "c": 7.864}, "sites": [["Cs", "1a", 0, 0, 0], ["Cs", "1b", 0, 0, 0.5], ["Cs", "2d", "1/3", "2/3", 0.1794], ["S", "2d", "1/3", "2/3", 0.6926], ["O", "6i", 0.2075, 0.7925, 0.7701]], "relaxed_in": "r²SCAN", "starting_structure": "a calculated one from the Alexandria database"}, "ground_state": {"method": "r²SCAN", "program": "dft", "energy_above_hull_meV_per_atom": 102, "band_gap_eV": 4.7, "magnetic_order": "none"}, "notes_on_the_results": {"notes": ["At their nearest, the two edges' k-points lie 0.28 Å⁻¹ apart.", "The gap with spin–orbit coupling is HSE06's, less the 0.01 eV that the coupling takes from the gap in r²SCAN on this structure."]}, "run_times": {"this_property": ["HSE06 single point with band energies (12 atoms, 18 k-points, bands at 5 k-points): 17 s on 16 vCPUs (Intel Xeon).", "r²SCAN+SOC single point with band energies (12 atoms, 36 k-points, with a search for the band edges over many further k-points): 13 s on 16 vCPUs (Intel Xeon).", "Together these used 8.0 vCPU-minutes.", "Of these, the runs added for a study of the band edges with spin–orbit coupling (methods run: r²SCAN+SOC) used 3.5 vCPU-minutes.", "A calculation may also rest on runs that weren't added for it."]}}